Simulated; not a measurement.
{"formula": "MgRh3Al2", "space_group": "P4/mmm", "property": "plasma frequency and Fermi velocity", "method": {"name": "r²SCAN", "program": "The DFT code and BoltzTraP2 26.3.1", "known_error": "In our tests on 28 metals, its plasma frequencies missed the measured ones by 13% in the median and were mostly too high, most of all in the magnets Fe and FeSn, at 1.7 and 2.6 times the measured."}, "notes": ["BoltzTraP2 interpolated the bands from 234 irreducible k-points. The sums over the Fermi surface are at 300 K, without spin–orbit coupling. The plasma frequency is Drude's, unscreened. All electrons are taken to have one mean free path λ, which isn't calculated. Correlations that make electrons heavier are left out."], "values": {"plasma_frequency_eV": 5.19, "rms_fermi_velocity_1e5_m_per_s": 8.16, "resistivity_times_mean_free_path_1e-16_ohm_m2": 16.3, "lowest_plasma_frequency_eV": 4.62, "highest_plasma_frequency_eV": 5.46, "resistivity_times_mean_free_path_along_best_axis_1e-16_ohm_m2": 14.7, "resistivity_times_mean_free_path_along_worst_axis_1e-16_ohm_m2": 20.9}, "structure": {"cell": {"a": 2.998, "c": 9.117}, "sites": [["Mg", "1a", 0, 0, 0], ["Rh", "1d", 0.5, 0.5, 0.5], ["Rh", "2h", 0.5, 0.5, 0.1805], ["Al", "2g", 0, 0, 0.3334]], "relaxed_in": "r²SCAN", "starting_structure": "a calculated one from the Open Quantum Materials Database"}, "ground_state": {"method": "r²SCAN", "program": "dft", "energy_above_hull_meV_per_atom": 6, "magnetic_order": "none"}, "notes_on_the_results": {"notes": ["The plasma frequency is 5.46 eV in the ab plane and 4.62 along c, with a root mean square of 5.19. On their own k-mesh, these sums have 0.21 states per eV and atom at the Fermi level.", "The resistivity times λ is 14.7 × 10⁻¹⁶ Ω m² in the ab plane and 20.9 along c, with a harmonic mean of 16.3.", "The remaining notes are on the crystal's structure and ground state.", "The crystal lies 6 meV per atom above another structure of this formula, one built by analogy with a form of Y₃MgAl₂, in space group P-3m1."]}, "run_times": {"this_property": ["r²SCAN single point with band energies, 3 runs (6 atoms, 486 k-points): from 13 s (bands at 98 k-points) to 22 s (bands at 320 k-points) on 4 vCPUs (AMD EPYC), summing to 55 s.", "BoltzTraP2, band interpolation and Boltzmann transport, 2 runs (6 atoms, 8 bands): 19 s (98 irreducible k-points) and 20 s (234 irreducible k-points) on 4 vCPUs (AMD EPYC).", "Together these used 6.3 vCPU-minutes."]}}